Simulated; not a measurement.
{"formula": "GeS", "space_group": "Fm-3m", "property": "relaxed structure and formation energy", "method": {"name": "r²SCAN", "program": "dft", "known_error": "On compounds other than oxides and halides in our tests, it missed measured formation enthalpies by 0.06 eV per atom and volumes by 1.6% on average. Its competing phases and elements may have used any of our builds. Put on one zero, their energies agreed within 0.13 meV per atom in nine of ten, but about one magnetic run in fifty ended in another state."}, "notes": ["A learned potential took the relaxation's first steps, and DFT finished it. No distortion of lower symmetry was looked for, except any that an order of spins or orbitals brings, so the crystal may be unstable against one.", "The hull is built from a list of measured and predicted phases of these elements, in the same method. Most of those were relaxed by a learned potential and then loosely by DFT, which in a few left the potential's cell as it was.", "The formation energy is relative to diamond Ge and orthorhombic S₈."], "caution": "Some of these results are doubtful; see the notes after them.", "values": {"formation_energy_eV_per_atom": -0.139, "energy_above_hull_meV_per_atom": 163, "cohesive_energy_eV_per_atom": 3.56, "band_gap_eV": 0.0, "states_at_fermi_level_per_eV_per_atom": 0.003, "unenhanced_sommerfeld_coefficient_mJ_per_K2_per_mol_of_atoms": 0.006, "density_g_per_cm3": 4.43, "volume_Å3_per_atom": 19.63, "magnetic_order": "none", "dimensions_of_bonding": 3, "is_polar": false, "nearest_neighbours_Å": {"Ge–S": 2.7}, "neighbours": {"Ge": "6 S at 2.70 Å [GeS₆ octahedron]", "S": "6 Ge at 2.70 Å"}, "shortest_distances_of_other_pairs_Å": {"Ge–Ge": 3.81}, "lowest_mixture_of_other_formulas": [{"formula": "GeS2", "space_group": "P2_1/c", "share_of_atoms": 0.75, "formation_energy_eV_per_atom": -0.402, "structure_is_from": "the Materials Project"}, {"formula": "Ge", "share_of_atoms": 0.25}], "energy_above_that_mixture_meV_per_atom": 163}, "measured": ["Measured on GeS (Pnma): band gap 1.77 eV (298 K).", "Measured on GeS (Pnma): band gap 1.59 eV (single crystal, room-temperature absorption).", "Measured on GeS (orthorhombic, Pnma): band gap 1.8 eV.", "Measured on GeS (Pnma): cohesive energy 715 kJ/mol (heats of formation).", "Measured on GeS (amorphous): density 3.31 g/cm³ (freshly precipitated powder).", "Measured on GeS (Pnma): formation enthalpy -69 kJ/mol (298 K).", "Measured on GeS (orthorhombic, Pnma): formation enthalpy -69 kJ/mol.", "Measured on GeS (Pnma): formation enthalpy -17 kcal/mol (298 K).", "Measured on GeS (Pnma): volume 20.54 Å³/atom (diffraction).", "Measured on GeS (Pnma): volume 20.48 Å³/atom (diffraction)."], "structure": {"cell": {"a": 5.395}, "sites": [["Ge", "4a", 0, 0, 0], ["S", "4b", 0.5, 0.5, 0.5]], "relaxed_in": "r²SCAN", "before_relaxation": {"source": "a calculated one from the Open Quantum Materials Database", "space_group": "Fm-3m", "cell": {"a": 5.427}, "sites": [["Ge", "4a", 0, 0, 0], ["S", "4b", 0.5, 0.5, 0.5]]}}, "notes_on_the_results": {"notes": ["The states at the Fermi level are averaged over about 0.1 eV. The mesh of k-points doesn't resolve so few, so they and the Sommerfeld coefficient are only rough.", "Through its 6 S, Ge shares edges with 12 Ge, and corners with 6 Ge (Ge–S–Ge 180°).", "Another structure of this formula, a measured one (COD 2107064) in space group Pnma, whose strongest bonds, judged by their lengths, form layers, lies 119 meV per atom below the crystal. That structure has a formation energy of −0.257 eV per atom and 22.2 Å³ per atom, and is listed with 8 atoms in its primitive cell. On its own mesh of k-points, that structure's gap is 1.4 eV in r²SCAN.", "No moments survive from a start with parallel spins.", "Any gap is under 0.05 eV, as the valence and conduction bands touch or nearly do. They are at most 0.02 eV apart.", "Its bands, in r²SCAN, touch or overlap only slightly, and that functional can close a real gap."]}, "run_times": {"relaxation_and_ground_state": ["The learned potential PET-MAD, first guess at the structure, which DFT may not use (2 atoms): 10 s on 4 vCPUs (AMD EPYC).", "r²SCAN single point, 2 runs (2 atoms): 3 s (6×6×6 k-mesh, spin-polarised) and 4 s (1,024 k-points) on 4 vCPUs.", "r²SCAN relaxation (2 atoms, 13×13×13 k-mesh, 5 steps): 7 s on 4 vCPUs (AMD EPYC).", "r²SCAN single point with band energies, 6 runs (2 atoms, 8×8×8 k-mesh): from 4 s (bands at 3 k-points) to 7 s (bands at 574 k-points) on 4 vCPUs (AMD EPYC), summing to 28 s.", "Together these used 3.5 vCPU-minutes."]}}